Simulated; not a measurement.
{"formula": "Ni3Rh2Ir2", "space_group": "C2/m", "property": "Mössbauer parameters", "of": {"nucleus": "193Ir"}, "method": {"name": "r²SCAN", "program": "dft", "known_error": "These runs use the DFT code's usual PAW data, as the ground state did."}, "notes": ["The hyperfine field rests on the calculated magnetic order, leaves out its orbital and dipolar parts, which can be as large, and isn't given as a value. It has hardly been tested at this nucleus, and may be several times off.", "Spin–orbit coupling is left out, which can move the gradients at and beside Ir. In our tests it moved some heavy elements' by next to nothing, and Bi's in Bi₂Se₃ by over half.", "The gradients are those of the magnetic state, whose order, uneven filling of the orbitals or slight distortion can give a site a gradient or an asymmetry that the structure's symmetry forbids.", "The remaining notes are on the crystal's structure and ground state.", "r²SCAN can give a metal moments that are too large, or that the real one lacks, and can choose the wrong order."], "structure": {"cell": {"a": 8.321, "b": 3.66, "c": 5.845, "beta": 97.16}, "sites": [["Ni", "2a", 0, 0, 0], ["Ni", "4i", 0.1444, 0, 0.431], ["Rh", "4i", 0.4305, 0, 0.2855], ["Ir", "4i", 0.2845, 0, 0.8495]], "relaxed_in": "r²SCAN", "starting_structure": "a calculated one from the Alexandria database"}, "values": {"sites": {"Ir": {"isomer_shift_mm_per_s": 0.74, "quadrupole_splitting_mm_per_s": -0.6, "Vzz_1e21_V_per_m2": -3.81, "asymmetry": 0.33, "Vzz_axis": "at 17° to its shortest bond (to Ni)", "contact_hyperfine_field_T": null}}}, "ground_state": {"method": "r²SCAN", "program": "dft", "energy_above_hull_meV_per_atom": 36, "magnetic_order": "ferromagnetic"}, "notes_on_the_results": {"notes": ["The parameters are for atoms at rest. Velocities are for the γ ray of 73 keV. The splitting has the sign of eQVzz, for the ground level's tabulated quadrupole moment Q of +751 mb (Stone, IAEA, INDC(NDS)-0833, 2021).", "At Ir the calculation gives a contact hyperfine field of −33.0 T, counted as positive along the crystal's net spin moment.", "By Löwdin's projections in the DFT code, Ir's d orbitals hold 7.92 electrons, and dxy + dx²−y² − (dxz + dyz)/2 − dz² is −0.04, with z along the axis of Vzz. These counts move charge from anions to cations, so they compare only between sites with like neighbours, and to about 0.03 electron. A positive imbalance makes Vzz more positive, but uneven p orbitals, which aren't counted, often outweigh it.", "The isomer shift is against Ir metal, from the density at the nucleus by a straight line that is fitted to the measured shifts of 7 sites. So few sites make the known error itself unsure, and five of them are complex ions, which we calculated in salts of our own choice."]}, "run_times": {"this_property": ["r²SCAN single point with electric field gradients (7 atoms, 4,608 k-points, spin-polarised): 2.6 min on 16 vCPUs (Intel Xeon).", "r²SCAN single point with electric field gradients on a coarser k-mesh as a check (7 atoms, 2,160 k-points, spin-polarised): 54 s on 16 vCPUs (Intel Xeon).", "r²SCAN single point (7 atoms, 1,296 k-points, spin-polarised): 70 s on 16 vCPUs (AMD EPYC).", "Together these used 75 vCPU-minutes."]}}